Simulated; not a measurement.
{"material": "amorphous GeO₂", "defect": "interstitial Cl", "method": "These results are calculated by density functional theory, in the hybrid HSE06 unless a key names another functional. The film is modelled by 6 periodic cells, with no surface, which were chosen from 11 for a low energy and a wide gap. First the learned potential PET-MAD-S 1.6 quenched them from the melt at about 60 K/ps, with springs to keep hot anions from pairing. r²SCAN then aged each by keeping whichever of over 100 local disturbances lowered it, and r²SCAN+rVV10 relaxed it to zero stress. Plain r²SCAN then relaxed its atoms once more. Each site is a random hollow of a cell. The film only relaxes about the defect, and isn't melted or annealed with it, so an impurity that was there during growth may be bonded otherwise. The search can move the defect by a bond or more, and to another place at each charge. Our plane-wave PAW DFT code relaxed each charge at fixed volume and spin, first in r²SCAN (500 eV) from distorted starts and from the neighbouring charges' structures, and then in HSE06 (450 eV) from the best of those, at the k-point (¼, ¼, ¼), with Γ too for the band edges. Spin–orbit coupling and zero-point motion are left out. Charged cells have Kumagai and Oba's correction, and vertical levels that of Gake et al., both in our own code, with the film's dielectric constants from perturbation theory in r²SCAN, at Γ in one to three of its cells.", "known_error": "In our tests, mostly on vacancies, H and main-group guests in oxides and nitrides, a site's thermodynamic level in HSE06 moved by 0.05 eV in VASP at the same structures (root mean square), by 0.2 in a cell four times as large, and by 0.2 with 60% more starts, which moved a mean of six sites by 0.1. Most hardly moved, and a few by 1 eV or more. Those starts moved HSE06's vertical levels by 0.4 eV, and formation energies in both HSE06 and r²SCAN by 0.2, apart from two sites in Si₃N₄. Where we compared them, HSE06's gaps of such cells lay from about 1.5 eV under measured ones (SiO₂ and AlN) to about 1 over (Nb₂O₅), so whether a level near an edge is in a real film's gap isn't settled.", "check_against_measurements": "In HSE06, eleven vertical levels in amorphous oxides were 0.9 eV from measured absorption, photoemission and detrapping energies (root mean square), which misses our bar of 0.6, though an absorption also has the attraction that these leave out. The error in a change was 1.2 eV, against 2.1 for predicting none. HSE06's thermodynamic levels in two silicate glasses failed against redox potentials in melts: under 80% of pairs were in order, and changes were worse than predicting none. A melt compensates each charge and these cells don't, and the errors follow the defect's charge, by about 1 eV for each unit.", "definitions": "A level is the Fermi level at which two relaxed charges are equal in energy, whatever barrier lies between them. A vertical level keeps the atoms of its first charge, and has no attraction between electron and hole. Each method's edges are its own highest filled and lowest empty levels of the same cell with nothing added. They can be tail states, and they and the film's own traps can lie on the miscoordinated atoms that a fast quench leaves. U is the level at which a charge gains an electron less that at which it loses one. It is given only at sites where every carrier is on or beside the defect, so its mean needn't be the difference of the mean levels. A carrier counts as spread if under about half of it lies in a sphere of 15 atoms' volume. So small a cell can't hold a shallow, hydrogen-like state. A state with no unpaired electron is spin-restricted. Each method has its own state of each charge, which is the lowest that it found, except that one with a spread carrier has to be 0.7 eV lower to count, and one with a carrier trapped elsewhere 0.5 eV. Charges that weren't tried can be lower, as the film itself can trap further carriers. A bond is any contact within 0.45 Å of the covalent radii's sum that no third atom bridges at over 80°. Formation energies have the Fermi level at the method's own valence edge, and exchange atoms with Cl₂ molecules. They leave out what the glass itself gained, where undoing the defect shows a gain. An atom's spin or share is that in its Voronoi cell.", "charges_tried": ["+1", "0", "−1"], "site": "3 of 6", "place_angstrom": [9.97, 9.53, 8.42], "the_host_cells_atoms_by_number_of_bonds_in_r2scan": {"Ge": {"4": 36}, "O": {"2": 72}}, "structure_before_relaxing_made_from_the_r2scan_host": {"lattice_angstrom": [[11.871, 0.337, -0.143], [0.337, 11.503, -0.163], [-0.143, -0.163, 11.832]], "positions_angstrom": {"Ge1": [6.49, 5.72, 2.57], "Ge2": [10.63, 5.95, 10.09], "Ge3": [8.64, 4.11, 6.23], "Ge4": [8.66, 0.97, 2.35], "Ge5": [1.53, 6.76, 9.7], "Ge6": [4.38, 7.47, 6.93], "Ge7": [0.75, 2.35, 8.6], "Ge8": [7.07, 1.89, 9.2], "Ge9": [2.0, 2.02, 1.75], "Ge10": [11.28, 3.76, 1.53], "Ge11": [10.43, 9.79, 6.23], "Ge12": [10.94, 9.11, 3.03], "Ge13": [4.74, 0.14, 9.96], "Ge14": [5.95, 2.52, 6.36], "Ge15": [2.96, 2.74, 10.77], "Ge16": [10.2, 1.43, 7.1], "Ge17": [7.87, 9.61, 2.32], "Ge18": [10.35, 2.69, 4.35], "Ge19": [2.46, -0.08, 8.07], "Ge20": [8.98, 5.79, 0.71], "Ge21": [9.36, 3.16, 10.89], "Ge22": [9.09, 7.11, 7.65], "Ge23": [11.99, 11.28, 1.02], "Ge24": [6.32, 7.17, 9.45], "Ge25": [1.17, 9.81, 10.39], "Ge26": [5.7, 9.36, 11.66], "Ge27": [5.48, 4.32, 10.56], "Ge28": [6.53, 2.87, 1.51], "Ge29": [1.08, 4.96, 7.02], "Ge30": [4.41, 2.28, 3.77], "Ge31": [5.75, 7.99, 4.33], "Ge32": [1.73, 9.08, 6.42], "Ge33": [0.99, 6.77, 4.46], "Ge34": [3.48, 6.62, 2.73], "Ge35": [3.84, 4.47, 5.81], "Ge36": [3.2, 8.12, 0.17], "O37": [11.49, 7.48, 3.33], "O38": [11.06, 1.67, 5.58], "O39": [2.1, 1.61, 7.77], "O40": [6.76, 9.13, 3.55], "O41": [5.52, 8.43, 6.01], "O42": [2.46, 7.19, 1.43], "O43": [9.08, 2.77, 7.31], "O44": [4.82, 8.44, 0.72], "O45": [2.28, 10.72, 6.39], "O46": [10.09, 0.27, 1.73], "O47": [4.38, 3.99, 4.21], "O48": [9.88, 4.24, 5.01], "O49": [7.93, 7.46, 8.9], "O50": [0.08, 3.75, 7.76], "O51": [7.67, 6.58, 1.54], "O52": [3.05, 7.05, 10.5], "O53": [8.33, 4.36, -0.11], "O54": [6.54, 6.42, 4.16], "O55": [0.44, 5.8, 10.69], "O56": [4.79, 3.66, 7.03], "O57": [0.74, 8.33, 9.57], "O58": [7.11, 3.57, 5.57], "O59": [8.68, 1.9, 9.9], "O60": [10.59, 2.71, 0.29], "O61": [4.82, 10.84, 11.33], "O62": [4.43, 10.92, 8.32], "O63": [7.86, 1.84, 1.06], "O64": [2.23, 5.81, 3.68], "O65": [4.19, 7.98, 3.56], "O66": [1.06, 0.57, 1.58], "O67": [0.29, 6.03, 5.89], "O68": [5.19, 6.67, 8.23], "O69": [9.32, 8.48, 6.59], "O70": [6.66, 1.46, 7.54], "O71": [6.44, 0.49, 10.02], "O72": [2.78, 1.84, 3.31], "O73": [0.3, 9.51, 2.17], "O74": [10.33, 5.21, 1.71], "O75": [7.35, 9.62, 0.65], "O76": [1.84, 11.0, 9.33], "O77": [2.95, 8.32, 7.47], "O78": [11.46, 2.91, 3.05], "O79": [10.56, 6.72, 8.52], "O80": [6.13, 5.95, 10.69], "O81": [3.72, 4.3, 10.41], "O82": [9.85, 11.31, 6.92], "O83": [3.98, 1.7, 9.82], "O84": [1.92, 5.91, 8.23], "O85": [11.67, 10.81, 11.13], "O86": [1.7, 8.34, 4.85], "O87": [10.59, 10.02, 4.5], "O88": [3.21, 2.17, 0.51], "O89": [3.9, 6.21, 5.83], "O90": [6.46, 3.53, 9.34], "O91": [1.13, 3.53, 1.41], "O92": [9.57, 6.65, 11.31], "O93": [7.99, 11.25, 2.85], "O94": [11.98, 9.39, 6.93], "O95": [5.69, 3.48, 0.15], "O96": [11.3, 1.53, 8.46], "O97": [8.88, 1.99, 3.73], "O98": [5.07, 1.51, 5.2], "O99": [4.82, 5.72, 2.0], "O100": [5.89, 8.75, 10.04], "O101": [9.41, 8.8, 2.23], "O102": [2.19, 4.01, 6.08], "O103": [1.3, 2.78, 10.2], "O104": [5.44, 1.89, 2.43], "O105": [2.25, 9.48, 11.74], "O106": [10.28, 4.25, 9.87], "O107": [7.13, 4.12, 2.59], "O108": [8.41, 5.7, 6.88], "Cl109": [9.97, 9.53, 8.42]}}, "gap_in_hse06_ev": 5.15, "gap_in_r2scan_ev": 3.84, "levels": [{"charges": "+1/0", "above_valence_edge_in_hse06_ev": 2.24, "below_conduction_edge_in_hse06_ev": 2.91, "above_valence_edge_in_r2scan_ev": 1.2}, {"charges": "0/−1", "above_valence_edge_in_hse06_ev": 2.72, "below_conduction_edge_in_hse06_ev": 2.43, "above_valence_edge_in_r2scan_ev": 1.75}], "vertical_levels": [{"from_charge": "0", "to_charge": "+1", "above_valence_edge_in_hse06_ev": -0.19, "below_conduction_edge_in_hse06_ev": 5.34, "notes_on_hse06": ["Here it lies within the valence band."]}, {"from_charge": "0", "to_charge": "−1", "above_valence_edge_in_hse06_ev": 4.75, "below_conduction_edge_in_hse06_ev": 0.4}, {"from_charge": "−1", "to_charge": "0", "above_valence_edge_in_hse06_ev": 0.95, "below_conduction_edge_in_hse06_ev": 4.2}], "u_by_charge_in_hse06_ev": {"0": 0.48}, "states_in_hse06": [{"charge": "+1", "unpaired_electrons": 0, "carriers": "on or beside the defect", "lowest_of_the_charges_tried_at_fermi_levels": "below 2.24 eV", "formation_energy_in_hse06_ev": -0.98, "formation_energy_in_r2scan_ev": -0.23, "correction_included_in_hse06_ev": 0.43, "bonds_of_the_added_Cl": "O at 1.69 Å", "new_bonds_between_anions": ["O85–Cl109 at 1.69 Å"], "other_minima": [{"uncorrected_energy_over_this_in_hse06_ev": 0.45, "unpaired_electrons": 0}], "unpaired_electrons_tried_in_either_method": [0, 2], "starts": {"HSE06": 2, "r²SCAN": 30}, "largest_force_ev_per_angstrom": 0.011, "relaxed_positions_of_atoms_that_moved_over_0.15_angstrom": {"Ge23": [11.99, 11.33, 1.2], "Ge25": [1.3, 9.73, 10.29], "O46": [10.06, 0.35, 1.6], "O66": [1.09, 0.56, 1.41], "Cl109": [10.16, 10.39, 10.53]}}, {"charge": "0", "unpaired_electrons": 1, "carriers": "on or beside the defect", "lowest_of_the_charges_tried_at_fermi_levels": "above 2.24 eV and below 2.72 eV", "formation_energy_in_hse06_ev": 1.26, "formation_energy_in_r2scan_ev": 0.98, "bonds_of_the_added_Cl": "none", "atoms_with_most_spin": [{"atom": "Cl109", "spin": 0.86}, {"atom": "O85", "spin": 0.1, "from_the_added_atom_angstrom": 2.6, "bonds": "Ge at 1.75, Ge at 1.77 Å"}], "other_minima": [{"uncorrected_energy_over_this_in_hse06_ev": 0.3, "unpaired_electrons": 1}], "unpaired_electrons_tried_in_either_method": [1], "starts": {"HSE06": 2, "r²SCAN": 33}, "largest_force_ev_per_angstrom": 0.009, "relaxed_positions_of_atoms_that_moved_over_0.15_angstrom": {"Cl109": [9.54, 9.91, 10.1]}}, {"charge": "−1", "unpaired_electrons": 0, "lowest_of_the_charges_tried_at_fermi_levels": "above 2.72 eV", "formation_energy_in_hse06_ev": 3.97, "formation_energy_in_r2scan_ev": 2.73, "correction_included_in_hse06_ev": 0.17, "bonds_of_the_added_Cl": "Ge at 2.29 Å", "unpaired_electrons_tried_in_either_method": [0], "starts": {"HSE06": 1, "r²SCAN": 21}, "largest_force_ev_per_angstrom": 0.023, "relaxed_positions_of_atoms_that_moved_over_0.15_angstrom": {"Ge3": [8.75, 4.31, 6.19], "Ge14": [6.06, 2.63, 6.34], "Ge15": [2.89, 2.58, 10.8], "Ge22": [9.11, 7.34, 7.72], "Ge24": [6.3, 6.99, 9.47], "Ge27": [5.35, 4.24, 10.63], "O43": [9.17, 2.92, 7.23], "O46": [10.02, 0.2, 1.55], "O49": [7.83, 6.64, 8.8], "O58": [7.2, 3.71, 5.59], "O61": [4.87, 10.7, 11.2], "O66": [0.99, 0.51, 1.76], "O68": [5.01, 6.73, 8.33], "O69": [9.4, 8.42, 6.29], "O80": [5.91, 5.87, 10.77], "O81": [3.6, 4.16, 10.49], "O82": [9.77, 11.42, 6.72], "O88": [3.14, 1.94, 0.51], "O94": [11.96, 9.58, 6.9], "O100": [6.18, 8.62, 10.06], "O103": [1.25, 2.62, 10.2], "O108": [8.72, 5.96, 6.59], "Cl109": [9.17, 9.23, 9.01]}}]}